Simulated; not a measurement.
{"formula": "C14H20O2S", "space_group": "P1", "property": "band gap", "method": {"name": "HSE06, without phonons or spin–orbit coupling, but for the values that name the coupling", "program": "dft", "known_error": "In our tests on crystals of molecules or rare-gas atoms, HSE06's gap was 2 to 4.6 eV narrower than our G₀W₀'s and 3.8 narrower than one measured band gap, though 0.3 above one edge of absorption."}, "notes": ["Coordinates of k are in the reciprocal axes of the conventional cell."], "caution": "The crystal's structure or ground state is in some doubt; see the notes after the results.", "values": {"band_gap_eV": 4.45, "gap_type": "direct", "valence_top_at": "zone-boundary point k = (0.5, 0.5, 0.5)", "conduction_bottom_at": "zone-boundary point k = (0.5, 0.5, 0.5)", "least_direct_gap_eV": 4.45, "band_gap_with_spin_orbit_eV": 4.45}, "structure": {"cell": {"a": 5.255, "b": 8.873, "c": 14.431, "alpha": 79.42, "beta": 88.76, "gamma": 88.65}, "sites": [["C", "1a", 0, 0, 0], ["C", "1a", -0.0377, 0.2759, 0.5538], ["C", "1a", 0.0249, 0.1391, 0.137], ["C", "1a", 0.071, 0.7543, 0.4732], ["C", "1a", 0.0979, 0.7931, 0.5613], ["C", "1a", 0.253, 0.6583, 0.4417], ["C", "1a", 0.25, 0.3215, 0.791], ["C", "1a", 0.3238, 0.7745, 0.2585], ["C", "1a", 0.3036, 0.7349, 0.6171], ["C", "1a", 0.3471, 0.4861, 0.9114], ["C", "1a", 0.4193, 0.6404, 0.0397], ["C", "1a", 0.4167, 0.3418, 0.8726], ["C", "1a", 0.4462, 0.774, 0.1767], ["C", "1a", 0.4596, 0.5992, 0.4963], ["C", "1a", 0.5, 0.5009, 0.9976], ["C", "1a", 0.4839, 0.6385, 0.5847], ["C", "1a", 0.5306, 0.6372, 0.1363], ["C", "1a", 0.5574, 0.1065, 0.509], ["C", "1a", 0.5752, 0.1388, 0.5992], ["C", "1a", 0.7432, 0.1601, 0.4417], ["C", "1a", 0.8173, 0.2792, 0.2577], ["C", "1a", 0.7855, 0.813, 0.7917], ["C", "1a", 0.776, 0.2244, 0.6215], ["C", "1a", 0.8556, 0.9823, 0.9124], ["C", "1a", 0.9137, 0.1399, 0.0406], ["C", "1a", 0.94, 0.277, 0.1761], ["C", "1a", 0.9385, 0.8383, 0.8756], ["C", "1a", 0.9487, 0.2426, 0.4635], ["H", "1a", -0.0427, 0.8683, 0.5865], ["H", "1a", 0.0955, 0.2798, 0.4108], ["H", "1a", 0.1417, 0.845, 0.8565], ["H", "1a", 0.0489, 0.3266, 0.8117], ["H", "1a", 0.1191, 0.3425, 0.571], ["H", "1a", 0.2046, 0.0056, 0.9838], ["H", "1a", 0.1435, 0.4842, 0.9305], ["H", "1a", 0.2119, 0.6448, 0.0476], ["H", "1a", 0.2747, 0.879, 0.2846], ["H", "1a", 0.2805, 0.4118, 0.7295], ["H", "1a", 0.3585, 0.1336, 0.1926], ["H", "1a", 0.286, 0.2109, 0.7696], ["H", "1a", 0.3227, 0.7642, 0.6863], ["H", "1a", 0.3711, 0.5874, 0.8559], ["H", "1a", 0.3999, 0.2425, 0.9298], ["H", "1a", 0.4743, 0.3969, 0.0509], ["H", "1a", 0.3999, 0.0423, 0.49], ["H", "1a", 0.4745, 0.7467, -0.0071], ["H", "1a", 0.4953, 0.8847, 0.1345], ["H", "1a", 0.4702, 0.531, 0.1828], ["H", "1a", 0.4304, 0.0974, 0.6517], ["H", "1a", 0.5994, 0.5247, 0.4699], ["H", "1a", 0.6177, 0.3451, 0.8503], ["H", "1a", 0.6438, 0.5932, 0.6282], ["H", "1a", 0.5824, 0.8086, 0.8101], ["H", "1a", 0.7035, 0.5055, 0.9794], ["H", "1a", 0.6507, 0.9776, 0.9292], ["H", "1a", 0.706, 0.1425, 0.0482], ["H", "1a", 0.7671, 0.3843, 0.2829], ["H", "1a", 0.8103, 0.9068, 0.7317], ["H", "1a", 0.8638, 0.6349, 0.1919], ["H", "1a", 0.7876, 0.2507, 0.6917], ["H", "1a", 0.8401, 0.7057, 0.7689], ["H", "1a", 0.8804, 0.0835, 0.8568], ["H", "1a", 0.9205, 0.7396, 0.933], ["H", "1a", 0.9668, 0.2461, -0.007], ["H", "1a", 0.9889, 0.3871, 0.1331], ["H", "1a", 0.9097, 0.7954, 0.4293], ["H", "1a", 0.9731, 0.8965, 0.0536], ["H", "1a", 0.9657, 0.0334, 0.1842], ["O", "1a", 0.2956, 0.1409, 0.1284], ["O", "1a", 0.4271, 0.1018, 0.3152], ["O", "1a", 0.8015, 0.6383, 0.1279], ["O", "1a", 0.9281, 0.6079, 0.3148], ["S", "1a", 0.2131, 0.6035, 0.3297], ["S", "1a", 0.7118, 0.1074, 0.3286]], "relaxed_in": "r²SCAN+rVV10", "starting_structure": "a measured one from the Crystallography Open Database"}, "ground_state": {"method": "r²SCAN+rVV10", "program": "dft", "energy_above_hull_meV_per_atom": 160, "band_gap_eV": 3.41, "magnetic_order": "none"}, "notes_on_the_results": {"notes": ["Spin–orbit coupling doesn't change the gap in r²SCAN on this structure, and so is taken not to change HSE06's.", "The remaining notes are on the crystal's structure and ground state.", "The crystal's relaxation moved far from the starting structure.", "Its volume ends 10% smaller than in the measured structure from which it began. The calculation leaves out thermal and zero-point expansion."]}, "run_times": {"this_property": ["HSE06 single point with band energies (74 atoms, 8 k-points, bands at 5 k-points): 43 s on 32 vCPUs (Intel Xeon).", "r²SCAN single point, 2 runs (74 atoms): 19 s (18 k-points) and 30 s (64 k-points) on 16 vCPUs.", "r²SCAN single point with band energies, 2 runs (74 atoms, 18 k-points): 42 s (bands at 24 k-points) and 2.2 min (bands at 80 k-points) on 16 vCPUs (Intel Xeon).", "r²SCAN+SOC single point with band energies (74 atoms, 18 k-points, with a search for the band edges over many further k-points): 1.8 min on 16 vCPUs (AMD EPYC).", "Together these used 1.9 vCPU-hours.", "Of these, the runs added for a study of the band edges with spin–orbit coupling (methods run: r²SCAN, r²SCAN+SOC) used 89 vCPU-minutes.", "A calculation may also rest on runs that weren't added for it."]}}